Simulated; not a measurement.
{"formula": "FeCuAl2", "space_group": "P4/mmm", "property": "relaxed structure and formation energy", "method": {"name": "r²SCAN", "program": "dft", "known_error": "On magnetic metals in our tests, it missed measured formation enthalpies by 0.08 eV per atom and volumes by 2% on average. Its competing phases and elements may have used any of our builds. Put on one zero, their energies agreed within 0.13 meV per atom in nine of ten, but about one magnetic run in fifty ended in another state."}, "notes": ["A learned potential took the relaxation's first steps, and DFT finished it. No distortion of lower symmetry was looked for, except any that an order of spins or orbitals brings, so the crystal may be unstable against one.", "The hull is built from a list of measured and predicted phases of these elements, in the same method. Most of those were relaxed by a learned potential and then loosely by DFT, which in a few left the potential's cell as it was.", "In our tests the cohesive energies of 22 transition metals missed by 0.4 eV per atom on average, and a compound carries its elements' errors in proportion.", "The states at the Fermi level are averaged over about 0.1 eV.", "The formation energy is relative to ferromagnetic bcc Fe, fcc Cu and fcc Al.", "Our list of phases has no other structure of this formula, so none was compared.", "r²SCAN puts the magnetic metals Cr, Fe and Co too low in energy beside many of their compounds, so one that has been made can seem unstable, most of all where that element is among its competing phases. In our tests, the formation energies of CoSb, Co₂P, Zr₂Co, HfCo₂, FeGe, FeSi and Cr₃Si lay about 0.1 to 0.2 eV per atom above measured ones, but those of Pt's alloys with Cr or Fe (CrPt₃, FePt, FePt₃ and Fe₃Pt) lay about as far below.", "r²SCAN can give a metal moments that are too large, or that the real one lacks, and can choose the wrong order."], "structure": {"cell": {"a": 2.937, "c": 5.739}, "sites": [["Fe", "1a", 0, 0, 0], ["Cu", "1b", 0, 0, 0.5], ["Al", "2h", 0.5, 0.5, 0.2339]], "relaxed_in": "r²SCAN", "before_relaxation": {"source": "a calculated one from the Alexandria database", "space_group": "P4/mmm", "cell": {"a": 2.924, "c": 5.837}, "sites": [["Fe", "1a", 0, 0, 0], ["Cu", "1b", 0, 0, 0.5], ["Al", "2h", 0.5, 0.5, 0.2299]]}}, "values": {"formation_energy_eV_per_atom": -0.253, "energy_above_hull_meV_per_atom": 0, "cohesive_energy_eV_per_atom": 4.19, "band_gap_eV": 0.0, "states_at_fermi_level_per_eV_per_atom": 0.27, "unenhanced_sommerfeld_coefficient_mJ_per_K2_per_mol_of_atoms": 0.63, "density_g_per_cm3": 5.81, "volume_Å3_per_atom": 12.38, "magnetic_order": "antiferromagnetic", "kind_of_order_is_decided_in_this_method": true, "net_moment_μB_per_formula_unit": 0.0, "dimensions_of_bonding": 3, "is_polar": false, "nearest_neighbours_Å": {"Fe–Al": 2.47, "Cu–Al": 2.58}, "neighbours": {"Fe": "8 Al at 2.47 Å, 2 Cu at 2.87 Å and 4 Fe at 2.94 Å", "Cu": "8 Al at 2.58 Å, 2 Fe at 2.87 Å and 4 Cu at 2.94 Å", "Al": "4 Fe at 2.47 Å, 4 Cu at 2.58 Å and 5 Al (1 at 2.68 and 4 at 2.94 Å)"}, "lowest_mixture_of_other_formulas": [{"formula": "FeCu2Al4", "space_group": "R-3m", "share_of_atoms": 0.707, "formation_energy_eV_per_atom": -0.259, "structure_is_by_analogy": true}, {"formula": "Fe2Al", "space_group": "P-3m1", "share_of_atoms": 0.223, "formation_energy_eV_per_atom": -0.227, "structure_is_from": "Alexandria"}, {"formula": "Cu9Al4", "space_group": "P-43m", "share_of_atoms": 0.069, "formation_energy_eV_per_atom": -0.23, "structure_is_from": "the Materials Project"}], "energy_above_that_mixture_meV_per_atom": -4}, "notes_on_the_results": {"notes": ["The relaxed crystal is itself among the listed phases, one from Alexandria."]}, "run_times": {"relaxation_and_ground_state": ["The learned potential PET-OMat, first guess at the structure, which DFT may not use (4 atoms): 10 s on 4 vCPUs (AMD EPYC).", "r²SCAN single point, 20 runs: from 6 s (4 atoms, 192 k-points, spin-polarised) to 28 s (8 atoms, 512 k-points, spin-polarised, light settings) on 4 vCPUs (AMD EPYC), summing to 4.0 min.", "r²SCAN single point (16 atoms, 256 k-points, spin-polarised, light settings): 15 s on 16 vCPUs (AMD EPYC).", "r²SCAN relaxation, 4 runs (4 atoms, 810 k-points, spin-polarised): from 15 s (5 steps) to 16 s (6 steps) on 4 vCPUs (AMD EPYC), summing to 62 s.", "r²SCAN relaxation, 4 runs (spin-polarised, 6 steps): from 6 s (8 atoms, 392 k-points) to 16 s (4 atoms, 4,096 k-points) on 16 vCPUs (AMD EPYC), summing to 46 s.", "r²SCAN single point with band energies (8 atoms, 864 k-points, bands at 207 k-points, spin-polarised): 10 s on 16 vCPUs (AMD EPYC).", "Together these used 40 vCPU-minutes."]}}